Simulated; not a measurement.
{"material": "amorphous SiO₂/largely crystalline HfO₂ with an oxide layer of 75% Pa and 25% V", "family": "dipole layers between amorphous silica and largely crystalline hafnia", "design": {"dopant": "V", "codopant": "Pa", "share": 75}, "added_cations_1e14_per_cm2": {"Pa": 5.44, "V": 1.81}, "method": "Learned potentials made this structure. NEP89 quenched the two films, and PET-MAD relaxed them, and then, with every mass set to 25 u, melted the middle of the stack at 5000 K, held it at 3200 K for 4.5 ps, cooled it to 1400 K in 9 ps and then to 100 K, and relaxed it. r²SCAN at 500 eV (PAW, Γ point, dipole correction) then relaxed it for up to 12 steps, towards 0.12 eV/Å. Atoms tagged 0 stayed where the potentials put them, and those tagged 2 moved as one body. The undoped stacks' and crystalline oxides' values were calculated beforehand in the DFT code, with the same PAW files. A threshold shift is the vacuum step of a blank, which is the same stack with a layer of HfO₂, less this stack's.", "check_against_measurements": "This method missed its check: for six elements, differences between mean shifts were 0.32 V off, where 0.25 was allowed and predicting no change gives 0.44. That supports a large change's direction, and not its size. The other quantities are unchecked. No measured shift was compared for Pa. No measured shift was compared for V.", "limits": "There is no silicon channel, gate metal or fixed charge, and the layer was put at the interface by hand. The potentials have no explicit long-range electrostatics. PET-MAD's energies favour large dipoles more than r²SCAN's do, so it probably exaggerates differences between layers. The slab's free faces can set its gap. The melt's height is fixed by an assumed volume for each oxide, which the added thickness mostly repeats.", "note": "This is one small glass. Its step scatters from glass to glass by 0.6 to 1.2 V, depending on the layer, so only the mean of many is a prediction. A state's shares are as the DFT code divides it among the atoms, and another division would give other shares.", "zero_of_the_shifts": "The blank only adds HfO₂ to HfO₂, which should shift nothing, yet its vacuum step lies 0.26 ± 0.05 V from that of the stack with no layer, for an unknown cause. So the zero of these shifts is unsure by about that much, and those from the blank were mostly more negative than the measured ones.", "threshold_shift_of_all_cells_V": {"mean": -0.267, "standard_error": 0.06, "cells": 127, "mean_from_the_stack_with_no_layer": -0.001}, "r2SCAN": {"vacuum_step_hafnia_less_silica_eV": -1.835, "slab_gap_eV": 2.319, "highest_filled_state_shares": {"O": 0.93, "Si": 0.02, "Hf": 0.0, "Pa": 0.02, "V": 0.02}, "lowest_empty_state_shares": {"O": 0.25, "Si": 0.02, "Hf": 0.0, "Pa": 0.02, "V": 0.71}, "threshold_shift_V": 0.291, "largest_force_left_eV_per_angstrom": 0.12, "dopants": {"Pa": {"effective_coordination_number": 5.71, "oxygen_bond_angstrom": 2.207, "share_of_its_oxygens_on_Si": 0.22, "share_of_its_oxygens_on_Hf": 0.66}, "V": {"effective_coordination_number": 4.24, "oxygen_bond_angstrom": 1.741, "share_of_its_oxygens_on_Si": 0.38, "share_of_its_oxygens_on_Hf": 0.25}}, "Si_O_Si_bridges": 43, "oxygens_on_one_Si": 10, "O_O_bonds": 0}, "structure_from_the_learned_potentials": {"cell_angstrom": [10.5, 10.5, 30.0], "elements": "O Si Si Si O O O Si O O O O O O O Si O O Si Si O O Si O O Si O O Si O Si O Si O Si O O O Si O O O O O Si Si O O O Si O O O O Si O O Si O O O O O Si O Si O Si Si Si O O O O O Hf O Hf O O Hf Hf Hf Hf Hf O O O Hf O O O O Hf O Hf O O O O O O O O O O O O O Hf O Hf Hf O Hf Hf O O O O Hf Hf O O O Hf O O Hf O Hf Hf Hf O O O Hf O O O O Hf O O O O O O Pa O O O O O O O O O V Pa Pa Pa O O O O V Pa Pa O O O", "tags": "1110101001101010110001001000111010000111111011110110101010000101001110101111211111112121212222212212122212221221222111112111222111222211221221211111111111111111111111111111", "positions_angstrom": [[8.858, 10.405, 20.521], [5.804, 9.394, 10.387], [2.976, 6.515, 13.201], [6.634, 8.382, 7.643], [5.435, 1.371, 13.256], [3.826, 2.789, 8.958], [8.369, 8.738, 13.01], [9.465, 2.589, 8.411], [0.504, 2.255, 7.947], [10.054, 4.565, 11.606], [4.353, 5.766, 13.66], [0.215, 10.23, 7.905], [4.258, 9.038, 10.046], [9.564, 5.928, 6.224], [5.953, 0.451, 10.78], [0.152, 10.073, 6.269], [0.486, 1.676, 12.439], [6.466, 2.918, 11.145], [8.408, 1.641, 5.974], [4.251, 2.934, 7.418], [5.741, 6.997, 7.645], [1.701, 8.508, 9.934], [5.97, 5.375, 7.566], [7.142, 5.053, 6.502], [6.905, 4.666, 13.446], [5.689, 0.572, 6.236], [8.088, 7.968, 7.1], [10.138, 7.206, 8.534], [10.345, 1.283, 11.008], [2.33, 7.353, 14.44], [6.259, 4.453, 10.581], [8.391, 1.663, 7.609], [3.57, 3.389, 10.449], [6.766, 9.087, 9.085], [2.854, 0.858, 6.282], [1.548, 0.157, 5.61], [4.211, 0.313, 5.566], [1.155, 0.89, 10.111], [0.459, 7.456, 9.895], [5.984, 5.243, 15.721], [4.612, 4.629, 10.771], [0.331, 9.095, 13.19], [2.031, 3.746, 10.744], [4.683, 4.481, 7.119], [6.788, 8.565, 13.232], [2.945, 8.756, 10.97], [3.237, 7.463, 11.912], [9.444, 2.256, 10.024], [3.076, 2.492, 6.357], [5.129, 0.308, 14.463], [1.151, 6.056, 10.254], [6.43, 4.784, 9.002], [9.865, 7.894, 11.006], [9.149, 4.119, 8.014], [5.909, 5.699, 14.162], [2.651, 0.53, 7.892], [9.976, 1.462, 15.239], [9.586, 7.378, 7.001], [9.504, 0.503, 5.576], [8.792, 3.213, 5.575], [6.974, 1.133, 5.386], [3.946, 2.154, 11.425], [6.045, 9.573, 6.73], [5.493, 1.711, 11.676], [5.433, 1.809, 7.273], [8.686, 4.574, 6.521], [9.426, 10.466, 11.287], [9.633, 9.074, 12.08], [1.117, 4.925, 11.391], [1.196, 0.878, 8.526], [3.146, 1.757, 19.175], [10.424, 8.464, 6.103], [6.569, 1.456, 19.529], [9.012, 6.755, 16.523], [8.143, 5.123, 20.572], [6.812, 6.766, 20.287], [10.167, 1.279, 22.799], [3.069, 3.404, 20.398], [8.975, 1.45, 17.965], [7.276, 3.76, 18.231], [3.081, 10.188, 19.583], [10.263, 5.453, 20.758], [10.088, 8.786, 20.179], [6.721, 10.223, 20.606], [6.667, 5.058, 24.188], [1.062, 10.208, 20.053], [4.919, 9.01, 24.552], [4.912, 2.837, 21.022], [4.919, 7.642, 23.082], [6.889, 8.688, 19.379], [3.163, 3.808, 22.602], [6.667, 6.526, 22.793], [10.171, 3.808, 22.605], [10.167, 5.057, 24.191], [3.165, 1.279, 22.797], [8.932, 5.222, 17.96], [4.914, 3.761, 24.552], [1.42, 9.007, 24.554], [8.5, 2.483, 20.991], [10.166, 6.527, 22.798], [3.05, 8.113, 19.009], [1.419, 3.76, 24.564], [1.416, 0.95, 24.614], [8.417, 0.953, 24.613], [1.708, 5.044, 20.911], [8.414, 6.205, 24.611], [6.674, 3.806, 22.605], [4.918, 0.951, 24.606], [8.57, 7.616, 21.054], [4.918, 2.392, 23.081], [6.675, 9.055, 22.599], [7.789, 8.362, 17.38], [1.416, 7.642, 23.079], [1.416, 6.203, 24.612], [8.418, 7.644, 23.08], [10.194, 0.159, 16.776], [9.165, 6.216, 13.454], [3.729, 9.964, 14.453], [1.209, 7.579, 16.773], [1.176, 7.526, 20.971], [10.167, 10.304, 24.185], [3.001, 6.667, 20.384], [9.583, 4.097, 16.36], [4.891, 7.272, 20.997], [3.169, 6.528, 22.797], [6.67, 10.307, 24.184], [10.169, 9.056, 22.598], [4.596, 3.075, 17.428], [6.798, 3.474, 20.375], [4.747, 10.223, 20.593], [1.416, 2.394, 23.088], [8.419, 2.396, 23.086], [3.166, 10.303, 24.184], [8.422, 3.762, 24.563], [9.118, 3.484, 13.617], [5.293, 7.814, 16.914], [3.166, 5.056, 24.189], [6.671, 1.278, 22.794], [5.725, 5.106, 19.826], [4.919, 6.204, 24.614], [8.421, 9.01, 24.555], [3.139, 1.624, 17.011], [3.166, 9.055, 22.597], [7.258, 6.479, 18.273], [10.028, 6.536, 19.116], [1.132, 9.812, 15.582], [1.824, 5.429, 12.77], [3.368, 5.04, 19.19], [5.112, 5.201, 17.599], [6.485, 7.206, 14.025], [7.468, 5.359, 11.198], [1.344, 2.402, 20.974], [6.152, 8.562, 11.742], [3.435, 10.216, 17.571], [2.381, 1.833, 15.142], [5.023, 1.124, 15.866], [9.048, 9.153, 15.759], [1.09, 1.29, 17.69], [9.09, 2.933, 15.201], [6.709, 1.71, 17.374], [1.835, 0.441, 13.685], [3.313, 8.077, 16.579], [6.982, 10.214, 17.134], [7.479, 2.49, 15.511], [10.129, 3.918, 19.27], [6.317, 9.725, 14.254], [8.573, 4.953, 12.618], [10.491, 7.735, 15.13], [10.181, 1.747, 19.736], [9.51, 9.146, 18.238], [3.423, 5.957, 16.698], [2.626, 10.008, 11.946]]}, "structure_after_r2SCAN": {"cell_angstrom": [10.5, 10.5, 30.0], "elements": "O Si Si Si O O O Si O O O O O O O Si O O Si Si O O Si O O Si O O Si O Si O Si O Si O O O Si O O O O O Si Si O O O Si O O O O Si O O Si O O O O O Si O Si O Si Si Si O O O O O Hf O Hf O O Hf Hf Hf Hf Hf O O O Hf O O O O Hf O Hf O O O O O O O O O O O O O Hf O Hf Hf O Hf Hf O O O O Hf Hf O O O Hf O O Hf O Hf Hf Hf O O O Hf O O O O Hf O O O O O O Pa O O O O O O O O O V Pa Pa Pa O O O O V Pa Pa O O O", "tags": "1110101001101010110001001000111010000111111011110110101010000101001110101111211111112121212222212212122212221221222111112111222111222211221221211111111111111111111111111111", "positions_angstrom": [[8.853, 10.392, 20.401], [5.791, 9.424, 10.354], [2.981, 6.497, 13.129], [6.634, 8.382, 7.643], [5.492, 1.322, 13.208], [3.826, 2.789, 8.958], [8.36, 8.702, 12.966], [9.465, 2.589, 8.411], [0.504, 2.255, 7.947], [10.05, 4.583, 11.533], [4.351, 5.714, 13.552], [0.215, 10.23, 7.905], [4.248, 9.066, 10.015], [9.564, 5.928, 6.224], [5.952, 0.486, 10.711], [0.152, 10.073, 6.269], [0.494, 1.63, 12.423], [6.483, 2.943, 11.133], [8.408, 1.641, 5.974], [4.251, 2.934, 7.418], [5.741, 6.997, 7.645], [1.696, 8.533, 9.917], [5.97, 5.375, 7.566], [7.142, 5.053, 6.502], [6.928, 4.606, 13.388], [5.689, 0.572, 6.236], [8.088, 7.968, 7.1], [10.138, 7.206, 8.534], [10.34, 1.27, 10.988], [2.363, 7.345, 14.378], [6.246, 4.469, 10.57], [8.391, 1.663, 7.609], [3.576, 3.395, 10.439], [6.766, 9.087, 9.085], [2.854, 0.858, 6.282], [1.548, 0.157, 5.61], [4.211, 0.313, 5.566], [1.154, 0.876, 10.106], [0.479, 7.456, 9.871], [5.958, 5.185, 15.615], [4.605, 4.646, 10.762], [0.303, 9.121, 13.164], [2.029, 3.732, 10.717], [4.683, 4.481, 7.119], [6.78, 8.541, 13.187], [2.945, 8.776, 10.943], [3.241, 7.458, 11.854], [9.445, 2.259, 10.025], [3.076, 2.492, 6.357], [5.146, 0.272, 14.404], [1.194, 6.062, 10.209], [6.43, 4.784, 9.002], [9.897, 7.86, 11.011], [9.149, 4.119, 8.014], [5.906, 5.643, 14.057], [2.651, 0.53, 7.892], [10.113, 1.362, 15.087], [9.586, 7.378, 7.001], [9.504, 0.503, 5.576], [8.792, 3.213, 5.575], [6.974, 1.133, 5.386], [3.968, 2.181, 11.432], [6.045, 9.573, 6.73], [5.512, 1.723, 11.64], [5.433, 1.809, 7.273], [8.686, 4.574, 6.521], [9.41, 10.45, 11.245], [9.617, 9.065, 12.037], [1.121, 4.924, 11.331], [1.196, 0.878, 8.526], [3.128, 1.76, 19.065], [10.424, 8.464, 6.103], [6.58, 1.437, 19.387], [8.996, 6.696, 16.388], [8.125, 5.096, 20.49], [6.809, 6.735, 20.179], [10.153, 1.256, 22.668], [3.063, 3.409, 20.287], [9.013, 1.406, 17.85], [7.3, 3.738, 18.108], [3.054, 10.199, 19.456], [10.241, 5.388, 20.646], [10.091, 8.754, 20.099], [6.703, 10.213, 20.485], [6.653, 5.035, 24.057], [1.036, 10.221, 19.975], [4.905, 8.987, 24.422], [4.9, 2.822, 20.891], [4.905, 7.619, 22.951], [6.889, 8.663, 19.278], [3.149, 3.785, 22.471], [6.653, 6.503, 22.662], [10.157, 3.784, 22.474], [10.153, 5.034, 24.06], [3.151, 1.256, 22.666], [8.943, 5.158, 17.839], [4.9, 3.738, 24.422], [1.406, 8.984, 24.423], [8.483, 2.456, 20.878], [10.152, 6.504, 22.667], [2.955, 8.124, 18.874], [1.405, 3.737, 24.434], [1.402, 0.926, 24.484], [8.403, 0.93, 24.482], [1.698, 5.04, 20.78], [8.4, 6.182, 24.481], [6.66, 3.782, 22.474], [4.904, 0.928, 24.476], [8.571, 7.592, 20.923], [4.904, 2.369, 22.95], [6.661, 9.032, 22.468], [7.818, 8.339, 17.311], [1.403, 7.618, 22.948], [1.402, 6.18, 24.481], [8.404, 7.621, 22.949], [10.214, 0.113, 16.691], [9.179, 6.192, 13.424], [3.734, 9.963, 14.415], [1.135, 7.403, 16.652], [1.159, 7.518, 20.85], [10.153, 10.281, 24.054], [2.977, 6.672, 20.254], [9.644, 4.017, 16.241], [4.872, 7.248, 20.851], [3.155, 6.504, 22.666], [6.656, 10.284, 24.053], [10.155, 9.033, 22.467], [4.659, 3.078, 17.354], [6.787, 3.454, 20.25], [4.73, 10.201, 20.457], [1.402, 2.371, 22.958], [8.405, 2.373, 22.955], [3.152, 10.28, 24.053], [8.408, 3.738, 24.432], [9.163, 3.464, 13.527], [5.192, 7.673, 16.92], [3.152, 5.033, 24.058], [6.657, 1.255, 22.663], [5.731, 5.087, 19.694], [4.905, 6.181, 24.484], [8.407, 8.987, 24.424], [3.179, 1.62, 16.916], [3.152, 9.032, 22.466], [7.277, 6.442, 18.168], [10.013, 6.463, 19.002], [1.18, 9.665, 15.562], [1.805, 5.43, 12.724], [3.396, 5.05, 19.096], [5.11, 5.225, 17.484], [6.47, 7.158, 13.934], [7.448, 5.411, 11.182], [1.336, 2.401, 20.854], [6.122, 8.6, 11.717], [3.473, 10.21, 17.468], [2.412, 1.809, 15.081], [5.078, 1.107, 15.804], [9.063, 9.105, 15.673], [1.115, 1.194, 17.611], [9.195, 2.845, 15.075], [6.748, 1.693, 17.25], [1.774, 0.379, 13.692], [3.232, 8.054, 16.485], [7.031, 10.185, 17.065], [7.595, 2.369, 15.394], [10.099, 3.855, 19.168], [6.322, 9.668, 14.254], [8.582, 4.954, 12.542], [10.451, 7.653, 15.046], [10.168, 1.686, 19.671], [9.537, 9.104, 18.152], [3.378, 5.958, 16.635], [2.632, 10.009, 11.949]]}, "run_times": ["melt and quench of 2 cells with the learned potential PET-MAD, 64 runs (172 atoms): 1,989 to 6,439 s each on 4 vCPUs (AMD EPYC, Intel Xeon).", "r²SCAN relaxation, 128 runs (172 atoms): 423 to 2,079 s each on 16 vCPUs (AMD EPYC, Intel Xeon).", "HSE06 single point, 4 runs (172 atoms): 623 to 1,666 s each on 16 vCPUs (AMD EPYC, Intel Xeon)."]}